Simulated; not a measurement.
{"formula": "ZrRhGa", "space_group": "P-62m", "property": "phonon spectrum", "method": {"name": "harmonic phonons by finite displacements in r²SCAN", "program": "Our DFT code for the forces and phonopy 4.13 for the interpolation, with our own scripts for the force constants and sums", "known_error": "In our tests of r²SCAN, 11 of 136 crystals with a measured structure had an imaginary mode, and in 7 crystals whose lowest mode was at 20i to 73i cm⁻¹, VASP's lay within 9 cm⁻¹ of it."}, "notes": ["The force constants are from frozen waves at 6 distinct wavevectors, on a superlattice that is at least 13 Å across.", "The electrons are smeared by 0.15 eV, which weakens any anomaly that comes from the Fermi surface.", "The zone's boundary is listed only where a wave doubles the cell.", "In a metal an imaginary mode can depend on the functional: in our test on a compound without moments, one of about 70i cm⁻¹ in r²SCAN was a real 75 in PBEsol.", "The k-points can move a metal's low modes far: in our tests a denser mesh raised one by half in one metal, and made a large imaginary one real in another.", "The dispersion's lines are in the reciprocal axes of the conventional cell, and run from Γ up to the wave that doubles the primitive cell. A point with * is interpolated, which is least sure for the lowest branches, and can make a real mode imaginary.", "A negative frequency is an imaginary one."], "caution": "Some of these results are doubtful; see the notes after them.", "structure": {"cell": {"a": 7.169, "c": 3.423}, "sites": [["Zr", "3f", 0.3995, 0, 0], ["Rh", "1a", 0, 0, 0], ["Rh", "2d", "1/3", "2/3", 0.5], ["Ga", "3g", 0.7331, 0, 0.5]], "relaxed_in": "r²SCAN", "starting_structure": "a calculated one from the Materials Project"}, "values": {"has_imaginary_modes": true, "most_imaginary_frequency_cm-1": -97, "most_imaginary_at": "L", "highest_frequency_cm-1": 237, "optical_frequencies_at_gamma_cm-1": [104, 104, 115, 128, 134, 136, 136, 143, 143, 143, 154, 154, 163, 163, 171, 173, 173, 197, 197, 201, 213, 213, 222, 223], "frequencies_at_zone_boundary_cm-1": {"L": [-97, 55, 57, 85, 110, 112, 124, 126, 127, 130, 134, 136, 149, 153, 159, 159, 165, 174, 185, 190, 196, 198, 199, 207, 212, 220, 232], "A": [-91, 39, 86, 86, 112, 118, 118, 128, 128, 147, 147, 147, 150, 150, 161, 161, 164, 169, 174, 185, 185, 198, 209, 209, 215, 215, 237], "M": [60, 69, 75, 82, 104, 116, 120, 128, 130, 132, 136, 149, 152, 154, 155, 161, 168, 171, 174, 177, 184, 200, 201, 202, 214, 217, 221]}, "dispersion_cm-1": {"(ζ, 0, 0)": {"ζ = 0": [0, 0, 0, 104, 104, 115, 128, 134, 136, 136, 143, 143, 143, 154, 154, 163, 163, 171, 173, 173, 197, 197, 201, 213, 213, 222, 223], "ζ = 1/4*": [33, 39, 70, 92, 105, 114, 117, 129, 129, 133, 144, 149, 151, 154, 161, 162, 166, 167, 171, 175, 191, 196, 201, 214, 215, 215, 221], "ζ = 1/2": [60, 69, 75, 82, 104, 116, 120, 128, 130, 132, 136, 149, 152, 154, 155, 161, 168, 171, 174, 177, 184, 200, 201, 202, 214, 217, 221]}, "(ζ, ζ, 0)": {"ζ = 0": [0, 0, 0, 104, 104, 115, 128, 134, 136, 136, 143, 143, 143, 154, 154, 163, 163, 171, 173, 173, 197, 197, 201, 213, 213, 222, 223], "ζ = 1/3*": [73, 73, 85, 85, 93, 93, 124, 124, 138, 138, 148, 148, 150, 154, 154, 163, 163, 165, 174, 174, 194, 195, 195, 201, 214, 219, 219], "ζ = 1/2": [60, 69, 75, 82, 104, 116, 120, 128, 130, 132, 136, 149, 152, 154, 155, 161, 168, 171, 174, 177, 184, 200, 201, 202, 214, 217, 221]}, "(0, 0, ζ)": {"ζ = 0": [0, 0, 0, 104, 104, 115, 128, 134, 136, 136, 143, 143, 143, 154, 154, 163, 163, 171, 173, 173, 197, 197, 201, 213, 213, 222, 223], "ζ = 1/4": [53, 68, 68, 93, 108, 108, 116, 127, 132, 132, 146, 146, 147, 153, 153, 154, 154, 167, 186, 186, 199, 199, 200, 204, 217, 217, 232], "ζ = 1/2": [-91, 39, 86, 86, 112, 118, 118, 128, 128, 147, 147, 147, 150, 150, 161, 161, 164, 169, 174, 185, 185, 198, 209, 209, 215, 215, 237]}}, "density_of_states": {"bin_width_cm-1": 20, "percent_of_modes": [0, 1, 2, 4, 6, 11, 12, 19, 13, 13, 13, 4], "percent_imaginary": 1.6}, "mean_frequency_cm-1": null, "zero_point_energy_meV_per_atom": null, "vibrational_entropy_J_per_K_mol_atoms": null, "isochoric_heat_capacity_J_per_K_mol_atoms": null}, "ground_state": {"method": "r²SCAN", "program": "our DFT code", "energy_above_hull_meV_per_atom": 0, "magnetic_order": "none"}, "notes_on_the_results": {"notes": ["The imaginary modes weren't calculated again with more k-points, although too few can make one where the bands are steep.", "There are imaginary modes at 2 of the 6 wavevectors that were calculated. The lowest calculated mode is 97i cm⁻¹ at L. It has 75% of its kinetic energy on Rh and 24% on Ga. Rh moves furthest. So the crystal, as calculated, would distort at 0 K, unless zero-point motion prevents it. Heat can make such a structure stable, which harmonic phonons can't show.", "The sums over the modes don't count as values, since they need every mode to be real. With every imaginary mode, which is 1.6% of all, taken as a real one of the same size, the sums over the zone give a mean frequency of 150 cm⁻¹, a zero-point energy of 28.0 meV per atom, and at 298 K an entropy of 35.3 and a heat capacity of 23.8 J/(K·mol of atoms)."]}, "run_times": {"this_property": ["Our DFT code, r²SCAN single point (9 atoms, 768 k-points): 29 s on 4 vCPUs (AMD EPYC).", "Our DFT code, r²SCAN single point, 39 runs: from 23 s (9 atoms, 768 k-points) to 3.5 min (36 atoms, 192 k-points) on 16 vCPUs, summing to 54 min.", "phonopy, phonon spectrum and thermal properties from given force constants (9 atoms): 2 s on 4 vCPUs (AMD EPYC).", "phonopy, phonon density of states from given force constants (9 atoms): 2 s on 4 vCPUs (AMD EPYC).", "phonopy, phonon dispersion from given force constants (9 atoms): 2 s on 4 vCPUs (AMD EPYC).", "Together these used 15 vCPU-hours."]}}